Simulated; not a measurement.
{"formula": "Co2Ge", "space_group": "P4/nmm", "property": "magnetocrystalline anisotropy and orbital moments", "method": {"name": "r²SCAN with spin–orbit coupling, in the projected form, by second variation, summed by tetrahedra", "program": "dft", "known_error": "On 20 ferromagnetic metals in our tests, given their measured structures and orders, it had the measured easy direction for 16 and the anisotropy constant within a factor of two for 10, but another order can reverse its sign. r²SCAN has no unique form for spins that can tilt. On 60 random magnets with small cells, in the DFT code but with smearing, older PAW data and coarser k-meshes, the spin–orbit part in its multicollinear form, which we trust less, differed from the projected form's by a median of 21%, and had the other sign for 6. In the projected form, second variation came within 10% of self-consistent runs for 56 of the 58 of those that had both."}, "notes": ["The anisotropy is for 0 K, and includes the dipolar energy. We haven't tested the orbital moments against measurements.", "An element's sites are numbered as they come in the structure.", "The remaining notes are on the crystal's structure and ground state.", "r²SCAN puts the magnetic metals Cr, Fe and Co too low in energy beside many of their compounds, so one that has been made can seem unstable, most of all where that element is among its competing phases.", "r²SCAN can give a metal moments that are too large, or that the real one lacks, and can choose the wrong order."], "caution": "Some of these results are doubtful; see the notes after them.", "structure": {"origin_choice": 2, "cell": {"a": 3.532, "c": 5.891}, "sites": [["Co", "2a", 0.75, 0.25, 0], ["Co", "2c", 0.25, 0.25, 0.3208], ["Ge", "2c", 0.25, 0.25, 0.7197]], "relaxed_in": "r²SCAN", "starting_structure": "a calculated one from the Alexandria database"}, "values": {"anisotropy_constant_MJ_per_m3": -0.24, "anisotropy_energy_meV_per_magnetic_atom": -0.028, "easy_plane_at_right_angles_to": "c", "direction_is_clear_of_the_k_point_error": true, "field_that_turns_it_out_of_the_plane_T": 0.78, "spin_magnetisation_T": 0.78, "orbital_moments_μB": {"spins along c": {"Co1": 0.046, "Co2": 0.07}, "spins along a": {"Co1": 0.069, "Co2": 0.053}}}, "ground_state": {"method": "r²SCAN", "program": "dft", "energy_above_hull_meV_per_atom": 145, "magnetic_order": "ferromagnetic"}, "notes_on_the_results": {"notes": ["Spin–orbit coupling is added to the collinear state by second variation. In r²SCAN the spin moments within atomic spheres are Co1 1.26, Co2 1.46, Ge −0.07 μB.", "The spins lie in the plane at right angles to c. Along c they cost 0.0277 meV per magnetic atom more, so K = −0.242 MJ/m³, to within about 0.102 from the k-points and how they are summed.", "In meV per magnetic atom, the energy along a less that along c is made of −0.0033 from spin–orbit coupling in second variation with smearing, −0.0234 from removing the smearing and −0.0010 from the dipolar fields between the atoms (without a sample's shape). Half the change in each element's spin–orbit energy is Co +0.0063, Ge −0.0115. That splits what two elements cause together equally between them, and would add up to the first part if second order were exact. Here the shares add up to −0.0052, which is far from it, so they are at best a rough guide to which element causes the anisotropy.", "Orbital moments are means over a site's atoms, projected on orthogonalised (Löwdin) atomic orbitals, in second variation, and positive where parallel to the atom's spin.", "As a magnet it has no easy axis, and so no magnetic hardness.", "The elements' parts nearly cancel, so second variation may be far off a self-consistent result.", "The dipolar part is summed over the spin density of the run without spin–orbit coupling. It leaves out each atom's field on itself, taking an atom to be all the points that lie nearest to it. With touching spheres as the atoms, it would be −0.0011 meV per magnetic atom, in place of −0.0010.", "In its projected form, r²SCAN sees the spin density only along the direction that is being tested, so a tilt of the spins away from that direction has no exchange field.", "By the DFT code's own check, second variation's spin–orbit part may be off even in sign, through terms of higher order in the coupling or too coarse a k-mesh.", "The finest k-mesh has 13,824 points. The directions' energies are summed on it by tetrahedra, which have no smearing but converge more slowly with the k-mesh. The density, the spin and orbital moments and the elements' shares have a Gaussian smearing of 0.1 eV. The PAW data and the cutoff, of 561 eV, are the defaults of the DFT code.", "The remaining notes are on the crystal's structure and ground state.", "Another structure of this formula, one from the Materials Project in space group Pnma, lies 63 meV per atom below the crystal."]}, "run_times": {"this_property": ["r²SCAN single point (6 atoms, 512 k-points, spin-polarised): 22 s on 4 vCPUs (Intel Xeon).", "NumPy and SciPy, dipolar sum over the spin density: 4 s on 4 vCPUs (Intel Xeon).", "r²SCAN single point with force-theorem magnetic anisotropy, continued from the converged state, 2 runs (6 atoms, 512 k-points, spin-polarised): 2.7 min (4,096-point k-mesh for the non-self-consistent bands) and 4.7 min (13,824-point k-mesh for the non-self-consistent bands) on 4 vCPUs (Intel Xeon).", "Together these used 31 vCPU-minutes."]}}